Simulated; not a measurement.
{"formula": "ZnGeN2", "space_group": "Pna2_1", "property": "formation and cohesive energy", "units": {"formation energy": "eV per atom", "cohesive energy": "eV per atom"}, "notes": ["The measured volume is a single paper's, mostly at room temperature, and other papers' can differ from it by 1 or 2%.", "These energies are for 0 K, without zero-point motion, and without spin–orbit coupling unless their method names it.", "The starting structure is a measured one from the Crystallography Open Database, with 16 atoms in the primitive cell.", "A method without structure_from relaxed the crystal itself. Its time sums all of its runs on this crystal, with any search of magnetic orders. A method with structure_from starts from that ground state, whose runs its time leaves out, and so does one with relaxed_again_from, which then relaxes the crystal by its own method. Runs on elements and free atoms, which many crystals share, are mostly left out too. Machines differ, so like runs' times can differ severalfold. K-points are counted before symmetry."], "calculated": {"the local density approximation": [{"method": "LDA", "program": "our DFT code", "notes": ["Its PAW files were made for PBE, and in tests two programs' LDA formation energies typically differed by 0.01 eV per atom, and by 0.02 in oxides."], "values": {"formation energy": -0.477}, "volume_above_measured_percent": -3.7, "vCPU_hours": 0.06, "longest_run": "Our DFT code, LDA single point with band energies (16 atoms, 54 k-points, bands at 93 k-points): 16 s on 4 vCPUs (AMD EPYC)"}], "GGAs": [{"method": "AM05", "program": "VASP 6.6.1", "notes": ["H₂ and N₂ may have been run in smaller boxes in this functional, which moves their energies by about 4 and 3 meV per atom."], "values": {"formation energy": -0.24}, "volume_above_measured_percent": -0.9}, {"method": "BLYP", "program": "our DFT code", "values": {"formation energy": -0.064}, "volume_above_measured_percent": 6.6, "vCPU_hours": 0.063, "longest_run": "Our DFT code, BLYP single point (16 atoms, 200 k-points): 15 s on 4 vCPUs (AMD EPYC)"}, {"method": "PBE", "program": "VASP 6.6.1", "values": {"formation energy": -0.166}, "volume_above_measured_percent": 2.9}, {"method": "PBE", "program": "our DFT code", "values": {"formation energy": -0.164}, "volume_above_measured_percent": 2.9, "vCPU_hours": 0.061, "longest_run": "Our DFT code, PBE single point (16 atoms, 200 k-points): 15 s on 4 vCPUs (AMD EPYC)"}, {"method": "PBEsol", "program": "our DFT code", "values": {"formation energy": -0.304}, "volume_above_measured_percent": -0.8, "vCPU_hours": 0.063, "longest_run": "Our DFT code, PBEsol single point with band energies (16 atoms, 54 k-points, bands at 93 k-points): 16 s on 4 vCPUs (AMD EPYC)"}, {"method": "PBEsol", "program": "VASP 6.6.1", "values": {"formation energy": -0.317}, "volume_above_measured_percent": -0.8}, {"method": "revPBE", "program": "our DFT code", "values": {"formation energy": -0.041}, "volume_above_measured_percent": 4.8, "vCPU_hours": 0.063, "longest_run": "Our DFT code, revPBE single point (16 atoms, 200 k-points): 15 s on 4 vCPUs (AMD EPYC)"}, {"method": "RPBE", "program": "our DFT code", "values": {"formation energy": -0.025}, "volume_above_measured_percent": 5.5, "vCPU_hours": 0.063, "longest_run": "Our DFT code, RPBE single point (16 atoms, 200 k-points): 15 s on 4 vCPUs (AMD EPYC)"}], "GGAs with dispersion forces": [{"method": "BEEF-vdW", "program": "VASP 6.6.1", "values": {"formation energy": -0.126}, "volume_above_measured_percent": 4.0}, {"method": "optB86b-vdW", "program": "VASP 6.6.1", "values": {"formation energy": -0.321}, "volume_above_measured_percent": 1.0}, {"method": "optB88-vdW", "program": "VASP 6.6.1", "values": {"formation energy": -0.304}, "volume_above_measured_percent": 2.4}, {"method": "PBE+D3", "program": "our DFT code", "values": {"formation energy": -0.253}, "volume_above_measured_percent": 0.5, "vCPU_hours": 0.066, "longest_run": "Our DFT code, PBE+D3 single point (16 atoms, 200 k-points): 16 s on 4 vCPUs (AMD EPYC)"}, {"method": "rev-vdW-DF2", "program": "VASP 6.6.1", "values": {"formation energy": -0.292}, "volume_above_measured_percent": 1.2}, {"method": "revPBE+D3", "program": "our DFT code", "values": {"formation energy": -0.217}, "volume_above_measured_percent": 0.0, "vCPU_hours": 0.063, "longest_run": "Our DFT code, revPBE+D3 single point with band energies (16 atoms, 54 k-points, bands at 93 k-points): 18 s on 4 vCPUs (AMD EPYC)"}, {"method": "rVV10", "program": "VASP 6.6.1", "values": {"formation energy": -0.214}, "volume_above_measured_percent": 4.8}, {"method": "vdW-DF-cx", "program": "VASP 6.6.1", "values": {"formation energy": -0.327}, "volume_above_measured_percent": -0.2}, {"method": "vdW-DF2", "program": "VASP 6.6.1", "values": {"formation energy": -0.088}, "volume_above_measured_percent": 9.9}, {"method": "vdW-DF3-opt2", "program": "VASP 6.6.1", "values": {"formation energy": -0.321}, "volume_above_measured_percent": 0.8}], "meta-GGAs": [{"method": "LAK", "program": "VASP 6.6.1", "values": {"formation energy": -0.317}, "volume_above_measured_percent": 3.4}, {"method": "MS2", "program": "VASP 6.6.1", "values": {"formation energy": -0.236}, "volume_above_measured_percent": -0.7}, {"method": "OFR2", "program": "VASP 6.6.1", "notes": ["In our tests this functional took one or more elements, which it isn't run on, to energies that seem too low by over 0.1 eV per atom. A compound could do the same."], "values": {"formation energy": -0.325}, "volume_above_measured_percent": -0.6}, {"method": "revTPSS", "program": "VASP 6.6.1", "notes": ["In our tests this functional took one or more elements, which it isn't run on, to energies that seem too low by over 0.1 eV per atom. A compound could do the same."], "values": {"formation energy": -0.172}, "volume_above_measured_percent": 1.4}, {"method": "r²SCAN", "program": "our DFT code", "values": {"formation energy": -0.336, "cohesive energy": 4.07}, "volume_above_measured_percent": -0.5, "vCPU_hours": 0.17, "longest_run": "Our DFT code, r²SCAN relaxation (16 atoms, 54 k-points, 4 steps): 25 s on 4 vCPUs (Intel Xeon Platinum 8488C)"}, {"method": "r²SCAN", "program": "VASP 6.6.1", "values": {"formation energy": -0.321, "cohesive energy": 4.04}, "volume_above_measured_percent": -0.1}, {"method": "r²SCAN", "program": "ABINIT 10.8.3", "notes": ["With this program's PAW files, the formation energies of some oxides, nitrides and fluorides lay 0.04 to 0.07 eV per atom from another program's in tests."], "values": {"formation energy": -0.299}, "volume_above_measured_percent": 0.1}, {"method": "r²SCAN+D3", "program": "our DFT code", "values": {"formation energy": -0.379}, "volume_above_measured_percent": -1.5, "vCPU_hours": 0.14, "longest_run": "Our DFT code, r²SCAN+D3 single point with band energies (16 atoms, 54 k-points, bands at 93 k-points): 20 s on 16 vCPUs (Intel Xeon)"}, {"method": "r²SCAN+D4", "program": "our DFT code", "values": {"formation energy": -0.398}, "volume_above_measured_percent": -1.4, "vCPU_hours": 0.087, "longest_run": "Our DFT code, r²SCAN+D4 single point (16 atoms, 200 k-points): 17 s on 4 vCPUs (AMD EPYC)"}, {"method": "r²SCAN+rVV10", "program": "our DFT code", "values": {"formation energy": -0.395, "cohesive energy": 4.23}, "volume_above_measured_percent": -1.2, "vCPU_hours": 0.17, "longest_run": "Our DFT code, r²SCAN+rVV10 single point with band energies (16 atoms, 54 k-points, bands at 93 k-points): 17 s on 16 vCPUs (AMD EPYC)"}, {"method": "r²SCAN-L", "program": "VASP 6.6.1", "notes": ["In our tests this functional took one or more elements, which it isn't run on, to energies that seem too low by over 0.1 eV per atom. A compound could do the same."], "values": {"formation energy": -0.268}, "volume_above_measured_percent": 0.6}, {"method": "SCAN", "program": "VASP 6.6.1", "values": {"formation energy": -0.3}, "volume_above_measured_percent": -0.6}], "hybrid functionals": [{"method": "B3LYP", "program": "our DFT code", "values": {"formation energy": -0.177}, "volume_above_measured_percent": 2.7, "vCPU_hours": 0.57, "longest_run": "Our DFT code, B3LYP relaxation (16 atoms, 36 k-points, 5 steps): 75 s on 16 vCPUs (Intel Xeon)"}, {"method": "HSE06", "program": "our DFT code", "values": {"formation energy": -0.257}, "volume_above_measured_percent": -0.3, "vCPU_hours": 0.41, "longest_run": "Our DFT code, HSE06 relaxation (16 atoms, 36 k-points, 4 steps): 40 s on 16 vCPUs (Intel Xeon)"}, {"method": "HSE06", "program": "VASP 6.6.1", "values": {"formation energy": -0.26}, "volume_above_measured_percent": -0.3}, {"method": "HSE06+D3", "program": "our DFT code", "values": {"formation energy": -0.341}, "volume_above_measured_percent": -2.6, "vCPU_hours": 0.49, "longest_run": "Our DFT code, HSE06+D3 relaxation (16 atoms, 36 k-points, 5 steps): 60 s on 16 vCPUs (Intel Xeon)"}, {"method": "HSEsol", "program": "our DFT code", "values": {"formation energy": -0.36}, "volume_above_measured_percent": -2.6, "vCPU_hours": 1.5, "longest_run": "Our DFT code, HSEsol relaxation (16 atoms, 36 k-points, 5 steps): 4.5 min on 16 vCPUs (AMD EPYC)"}, {"method": "PBE0", "program": "our DFT code", "values": {"formation energy": -0.263}, "volume_above_measured_percent": -0.4, "vCPU_hours": 0.4, "longest_run": "Our DFT code, PBE0 relaxation (16 atoms, 36 k-points, 4 steps): 33 s on 16 vCPUs (Intel Xeon)"}, {"method": "r²SCAN0", "program": "our DFT code", "values": {"formation energy": -0.379}, "volume_above_measured_percent": -2.1, "vCPU_hours": 0.44, "longest_run": "Our DFT code, r²SCAN0 single point (16 atoms, 54 k-points): 32 s on 16 vCPUs (Intel Xeon)"}, {"method": "r²SCANh", "program": "our DFT code", "values": {"formation energy": -0.354}, "volume_above_measured_percent": -1.2, "vCPU_hours": 0.42, "longest_run": "Our DFT code, r²SCANh relaxation (16 atoms, 36 k-points, 5 steps): 49 s on 16 vCPUs (AMD EPYC)"}]}}